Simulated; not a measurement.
{"formula": "Ni0.25Mn0.75TiO3", "space_group": "R-3", "property": "random alloy", "of": {"alloy": "Ni1-xMnxTiO3", "x": 0.75}, "method": {"name": "r²SCAN+U (U = 1.7 eV on Mn, 2.4 eV on Ni and 1.4 eV on Ti) on a special quasirandom cell of 80 atoms, at 0 K and without the entropy of mixing; the gap is HSE06's without spin–orbit coupling, from that cell's highest filled level to its lowest empty one", "program": "The DFT code, and icet 4.0 for the arrangement", "known_error": "In our tests on 44 magnetic insulators of 3d metals, HSE06 missed the measured gap, mostly an edge of absorption, by 0.7 eV on average, and was usually too wide."}, "notes": ["The gap is that of one small arrangement, whose outermost levels may lie on a few atoms, so it can differ in a larger cell.", "In our tests two codes' mixing energies differed by up to 1.3 meV per atom, which here would be 0.03 eV in the interaction parameter.", "r²SCAN+U can choose the wrong magnetic order for an end member, or give one to a crystal that really has none.", "The cell holds only 4 Ni atoms, so it is a rough stand-in for a random alloy.", "The distances are means over each shared site's 6 nearest atoms.", "The formation energy is relative to Mn's fitted energy, Ni's fitted energy, Ti's fitted energy and O₂'s fitted energy.", "Our list of phases has no other structure of this formula, so none was compared."], "structure": {"cell": {"a": 5.12, "c": 14.153}, "sites": [[{"Ni": 0.25, "Mn": 0.75}, "6c", 0, 0, 0.1431], ["Ti", "6c", 0, 0, 0.3535], ["O", "18f", 0.0259, 0.7086, 0.2553]], "relaxed_in": "r²SCAN+U", "starting_structure": "one between the relaxed NiTiO3 and MnTiO3, both begun in the structure of NiTiO3, which is a measured one from the Crystallography Open Database"}, "values": {"band_gap_eV": 3.36, "mixing_energy_meV_per_atom": 4.6, "interaction_parameter_eV_per_shared_site": 0.122, "formation_energy_eV_per_atom": -2.746, "net_spin_moment_μB_per_atom": 0.0, "mean_sizes_of_spin_moments_in_atomic_spheres_μB": {"Mn": 4.14, "Ni": 1.7}, "density_g_per_cm3": 4.7, "volume_Å3_per_atom": 10.71, "volume_above_vegards_law_percent": 0.0, "mean_nearest_neighbour_distances_Å": {"Ni–O": 2.11, "Mn–O": 2.18}}, "ground_state": {"method": "r²SCAN+U", "program": "dft", "energy_above_hull_meV_per_atom": 5}, "notes_on_the_results": {"notes": ["The cell's spins were started in the antiferromagnetic order that was found for MnTiO3. No other start was tried, so a lower state may exist, and a real alloy's spins may be disordered. The mixing energy is taken from each end member's own lowest state, which for NiTiO3 is antiferromagnetic.", "The search for the arrangement kept half of the Mn atoms on the sites of each direction of spin, as a random alloy has them on average.", "The structure is the supercell's average, in NiTiO3's symmetry, and the atoms lie up to 0.10 Å from its sites. A learned potential took the relaxation's first steps, and DFT finished it."]}, "run_times": {"this_property": ["r²SCAN+U single point, 17 runs: from 5 s (10 atoms, 98 k-points, spin-polarised) to 27 s (10 atoms, 7×7×7 k-mesh, spin-polarised) on 4 vCPUs, summing to 2.8 min.", "r²SCAN+U single point, 12 runs (spin-polarised): from 6 s (20 atoms, 64 k-points, light settings) to 8.8 min (80 atoms, 48 k-points) on 16 vCPUs, summing to 10 min.", "r²SCAN+U relaxation (10 atoms, 98 k-points, spin-polarised, 7 steps): 17 s on 4 vCPUs (Intel Xeon Platinum 8488C).", "r²SCAN+U relaxation, 3 runs (spin-polarised): from 7 s (10 atoms, 98 k-points, 5 steps) to 3.5 min (80 atoms, 12 k-points, 5 steps) on 16 vCPUs, summing to 3.8 min.", "r²SCAN+U single point with band energies, 7 runs (spin-polarised): from 12 s (20 atoms, 256 k-points, bands at 46 k-points) to 18 min (80 atoms, 48 k-points, bands at 30 k-points) on 16 vCPUs, summing to 42 min.", "r²SCAN+U single point with band energies, 2 runs (20 atoms, 256 k-points, spin-polarised): 3 s (bands at 31 k-points) and 3 s (bands at 30 k-points) on one H100 GPU.", "The learned potential PET-OMat, first guess at the structure, which DFT may not use (10 atoms): 14 s on 4 vCPUs (AMD EPYC).", "The learned potential PET-OMat, relaxations of the shaken end members, with the choice of their supercell (80 atoms): 32 s on 4 vCPUs (AMD EPYC).", "icet and the learned potential PET-OMat, search for a special quasirandom structure, and its relaxation to start DFT from, 2 runs (80 atoms): 32 to 43 s each on 4 vCPUs.", "HSE06 single point with band energies (80 atoms, 8 k-points, bands at 2 k-points, spin-polarised): 12 min on 32 vCPUs (Intel Xeon).", "Together these used 22 vCPU-hours and 6 s of an H100.", "Its runs, timed or not, include those on its pure end members."]}}